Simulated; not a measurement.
{"formula": "Ba4IrAg", "space_group": "C2/c", "property": "electric field gradients and quadrupole couplings", "method": {"name": "r²SCAN", "program": "dft", "known_error": "These runs use's own PAW data, which differ from the ground state's."}, "notes": ["The gradients are for atoms at rest. Vzz is the tensor's principal value of largest size. A coupling is the size of eQVzz/h, for the isotope's tabulated quadrupole moment Q (Stone, IAEA, INDC(NDS)-0833, 2021). A site's number counts its element's sites in the structure's order.", "Spin–orbit coupling is left out, which can move the gradients at and beside Ir. In our tests it moved some heavy elements' by next to nothing, and Bi's in Bi₂Se₃ by over half."], "caution": "Some of these results are doubtful; see the notes after them.", "structure": {"cell": {"a": 17.268, "b": 7.829, "c": 7.864, "beta": 113.46}, "sites": [["Ba", "8f", 0.1271, 0.0351, 0.0703], ["Ba", "8f", 0.139, 0.4644, 0.6529], ["Ir", "4c", 0.25, 0.25, 0], ["Ag", "4e", 0, 0.2596, 0.25]], "relaxed_in": "r²SCAN", "starting_structure": "a calculated one from the Alexandria database"}, "values": {"sites": {"Ba1": {"Vzz_1e21_V_per_m2": -0.89, "asymmetry": 0.55, "isotope": "137Ba", "quadrupole_coupling_size_MHz": 5.07, "highest_NQR_line_MHz": 2.66}, "Ba2": {"Vzz_1e21_V_per_m2": 3.13, "asymmetry": 0.83, "isotope": "137Ba", "quadrupole_coupling_size_MHz": 17.8, "highest_NQR_line_MHz": 9.88}, "Ir": {"Vzz_1e21_V_per_m2": -20.6, "asymmetry": 0.69, "Vzz_axis": "at 84° to its shortest bond (to Ba)", "isotope": "191Ir", "quadrupole_coupling_size_MHz": 407, "highest_NQR_line_MHz": 219}, "Ag": {"Vzz_1e21_V_per_m2": -1.18, "asymmetry": 0.81}}}, "ground_state": {"method": "r²SCAN", "program": "dft", "energy_above_hull_meV_per_atom": 57, "magnetic_order": "none"}, "notes_on_the_results": {"notes": ["By Löwdin's projections in the DFT code, Ir's d orbitals hold 8.32 electrons, and dxy + dx²−y² − (dxz + dyz)/2 − dz² is −0.03, with z along the axis of Vzz. These counts move charge from anions to cations, so they compare only between sites with like neighbours, and to about 0.03 electron. A positive imbalance makes Vzz more positive, but uneven p orbitals, which aren't counted, often outweigh it.", "The gradient at Ir is less sure than the known error says.", "At Ba1, Ba2 and Ag, a coarser mesh of k-points may change the gradient by up to a quarter, or by 0.04 × 10²¹ V/m² where it is small.", "Where the asymmetry is near 1, Vzz's sign and axis say little."]}, "run_times": {"this_property": ["r²SCAN single point with electric field gradients (12 atoms, 384 k-points): 2.2 min on 4 vCPUs (Intel Xeon).", "r²SCAN single point with electric field gradients on a coarser k-mesh as a check (12 atoms, 200 k-points): 72 s on 4 vCPUs (Intel Xeon).", "r²SCAN single point (12 atoms, 200 k-points): 31 s on 16 vCPUs (Intel Xeon).", "Together these used 22 vCPU-minutes."]}}